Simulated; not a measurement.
{"formula": "CaNiSi", "space_group": "P4/nmm", "property": "relaxed structure and formation energy", "method": {"name": "r²SCAN", "program": "dft", "known_error": "On alloys and other crystals with few anions or none in our tests, it missed measured formation enthalpies by 0.05 eV per atom and volumes by 1.5% on average. Its competing phases and elements may have used any of our builds. Put on one zero, their energies agreed within 0.13 meV per atom in nine of ten, but about one magnetic run in fifty ended in another state."}, "notes": ["A learned potential took the relaxation's first steps, and DFT finished it. No distortion of lower symmetry was looked for, except any that an order of spins or orbitals brings, so the crystal may be unstable against one.", "The hull is built from a list of measured and predicted phases of these elements, in the same method. Most of those were relaxed by a learned potential and then loosely by DFT, which in a few left the potential's cell as it was.", "In our tests the cohesive energies of 22 transition metals missed by 0.4 eV per atom on average, and a compound carries its elements' errors in proportion.", "The states at the Fermi level are averaged over about 0.1 eV.", "The formation energy is relative to fcc Ca, ferromagnetic fcc Ni and diamond Si."], "structure": {"origin_choice": 2, "cell": {"a": 4.076, "c": 6.632}, "sites": [["Ca", "2c", 0.25, 0.25, 0.3247], ["Ni", "2a", 0.75, 0.25, 0], ["Si", "2c", 0.25, 0.25, 0.8294]], "relaxed_in": "r²SCAN", "before_relaxation": {"source": "a calculated one from the Alexandria database", "space_group": "P4/nmm", "origin_choice": 2, "cell": {"a": 4.09, "c": 6.689}, "sites": [["Ca", "2c", 0.25, 0.25, 0.3259], ["Ni", "2a", 0.75, 0.25, 0], ["Si", "2c", 0.25, 0.25, 0.8275]]}}, "values": {"formation_energy_eV_per_atom": -0.581, "energy_above_hull_meV_per_atom": 15, "cohesive_energy_eV_per_atom": 4.38, "band_gap_eV": 0.0, "states_at_fermi_level_per_eV_per_atom": 0.64, "unenhanced_sommerfeld_coefficient_mJ_per_K2_per_mol_of_atoms": 1.51, "density_g_per_cm3": 3.82, "volume_Å3_per_atom": 18.37, "magnetic_order": "none", "dimensions_of_bonding": 3, "is_polar": false, "nearest_neighbours_Å": {"Ni–Si": 2.33, "Ca–Ni": 2.96}, "neighbours": {"Ca": "4 Ni at 2.96 Å, 6 Si (4 at 3.06, 1 at 3.29 and 1 at 3.35 Å) and 4 Ca at 3.70 Å", "Ni": "4 Si at 2.33 Å, 4 Ni at 2.88 Å and 4 Ca at 2.96 Å", "Si": "4 Ni at 2.33 Å and 6 Ca (4 at 3.06, 1 at 3.29 and 1 at 3.35 Å)"}, "shortest_distances_of_other_pairs_Å": {"Si–Si": 3.66}, "lowest_mixture_of_other_formulas": [{"formula": "CaNi3Si2", "space_group": "Imma", "share_of_atoms": 0.667, "formation_energy_eV_per_atom": -0.614, "structure_is_from": "our own calculations"}, {"formula": "Ca2Si", "space_group": "Pnma", "share_of_atoms": 0.333, "formation_energy_eV_per_atom": -0.544, "structure_is_from": "the Materials Project"}], "energy_above_that_mixture_meV_per_atom": 10}, "notes_on_the_results": {"notes": ["The crystal lies 15 meV per atom above another structure of this formula, one built by analogy with a form of CaPdSi, in space group P2_1/c. That structure has a formation energy of −0.596 eV per atom and 18.5 Å³ per atom, and is listed with 12 atoms in its primitive cell. On its own mesh of k-points, that structure's gap is zero in r²SCAN.", "The relaxed crystal is itself among the listed phases, one built by analogy with a form of CaCoSi.", "No lower state came from starting with parallel or opposed spins. The first, coarse run had moments, which died in the relaxation."]}, "run_times": {"relaxation_and_ground_state": ["The learned potential PET-OMat, first guess at the structure, which DFT may not use (6 atoms): 11 s on 4 vCPUs (Intel Xeon).", "r²SCAN single point, 11 runs: from 5 s (6 atoms, 96 k-points, spin-polarised) to 27 s (12 atoms, 144 k-points, spin-polarised, light settings) on 4 vCPUs (Intel Xeon), summing to 2.4 min.", "r²SCAN single point (12 atoms, 144 k-points, spin-polarised, light settings): 7 s on 16 vCPUs (Intel Xeon).", "r²SCAN relaxation, 2 runs (6 atoms, 384 k-points, spin-polarised, 5 steps): 4 to 8 s each on 16 vCPUs.", "r²SCAN single point with band energies (6 atoms, 384 k-points, bands at 193 k-points): 13 s on 4 vCPUs (Intel Xeon).", "Together these used 16 vCPU-minutes."]}}